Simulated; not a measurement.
{"material": "amorphous HfMgO₃ on GaN", "family": "amorphous insulators on GaN and silicon carbide", "design": {"channel": "GaN", "host": "Mg", "guest": "Hf", "share": 0.5, "nitrogen": 0}, "what": "one cell of amorphous HfMgO₃", "formula": "Hf22Mg22O66", "method": "Quenched from the melt with the learned potential PET-MAD, which also gave the vibrations, and relaxed with its cell in r²SCAN (our DFT code). The gap with vibrations is from one snapshot, so its difference from the gap at rest is noisy. A gap is at Γ. It passes over one filled level for every 20 anions, and up to as many empty ones that are spread over fewer than ten atoms. The optical permittivity is from r²SCAN in VASP.", "check_against_measurements": {"summary": "Barriers for holes were compared with 18 photoemission values from three groups, mostly of simple oxides on GaN. A change of insulator within one group's values was 0.63 eV off, against 1.03 eV for predicting no change, but among the metal oxides alone it was hardly better than predicting no change. Barriers for electrons failed the same check (1.6 eV off, no better than no change), and oxynitrides, the interface's own dipole and the other properties are unchecked.", "properties": {"barrier for holes": {"bar": "missed, with an error in a change of 0.63 eV, where 0.5 was allowed and predicting no change gives 1.03", "least_change_taken_as_resolved": "0.65 eV"}}, "failed": {"barrier for electrons": "an error in a change of 1.63 eV, against a bar of 0.50 and 1.60 for predicting no change"}}, "known_limit": "Against 12 measured cases on GaN and SiC, ten of this method's conduction edges were within about 0.8 eV, as often high as low. MgO's was about 3 eV too low, and that of an oxide of Al and Ti 1.5 eV too high. So a change in the barrier for electrons between insulators was no better than predicting none.", "caveats": ["By our own rule, a cell is partly crystallised if its cations' strongest Bragg peak is over half a perfect crystal's. Glassy ones have 0.15 to 0.4 of it, and some lie between.", "The hybrid's gaps of these glasses can miss those of real films by about 2 eV either way. Silica's is 9.9 eV against a measured 8.9 (Afanas'ev and Stesmans, 2000), and MgO's barriers on GaN are 2.3 eV for holes and 0.1 for electrons, against a measured 1.2 and 2.8 (Supardan and colleagues, 2019)."], "quench_ps": 15.3, "partly_crystallised": false, "density_g_cm3": 6.834, "optical_permittivity_zz": 3.669, "gap_ev": {"r2scan": 4.579, "hse06": 5.595, "dielectric_dependent_pbe0": 6.553, "dielectric_dependent_pbe0_with_vibrations": 6.306}, "cations": {"Hf": {"anions_around": 6.182, "median_bond_angstrom": 2.094}, "Mg": {"anions_around": 5.045, "median_bond_angstrom": 2.056}}, "largest_force_left_ev_angstrom": 0.031, "structure_from_learned_potential": {"lattice_angstrom": [[11.035, 0.0, 0.0], [0.0, 11.035, 0.0], [0.0, 0.0, 11.035]], "sites_fractional": [["Hf", 0.518, 0.9932, 0.9495], ["O", 0.3421, 0.087, 0.9763], ["O", 0.5826, 0.2883, 0.5632], ["Mg", 0.8368, 0.6251, 0.6778], ["O", 0.9605, 0.091, 0.9595], ["Mg", 0.9637, 0.2554, 0.0779], ["O", 0.7515, 0.737, 0.4435], ["O", 0.0437, 0.9706, 0.3661], ["Mg", 0.9878, 0.8523, 0.7938], ["O", 0.1377, 0.7237, 0.4329], ["O", 0.4193, 0.5305, 0.5607], ["O", 0.9197, 0.0336, 0.7274], ["O", 0.0406, 0.3204, 0.3943], ["Mg", 0.7213, 0.3762, 0.6358], ["O", 0.6542, 0.0075, 0.6067], ["Hf", 0.3314, 0.7735, 0.8487], ["Mg", 0.6575, 0.137, 0.4862], ["Mg", 0.5046, 0.4947, 0.9177], ["Mg", 0.7274, 0.0557, 0.7585], ["O", 0.8205, 0.3782, 0.4732], ["Mg", 0.7768, 0.5593, 0.4232], ["O", 0.7772, 0.2352, 0.7808], ["O", 0.3412, 0.3359, 0.7534], ["Mg", 0.1085, 0.7974, 0.0294], ["O", 0.8666, 0.1089, 0.4619], ["Hf", 0.1669, 0.0502, 0.9592], ["O", 0.9312, 0.8262, 0.9675], ["Hf", 0.2569, 0.3205, 0.9502], ["O", 0.1706, 0.9638, 0.1314], ["Mg", 0.019, 0.5312, 0.8795], ["O", 0.8418, 0.619, 0.252], ["O", 0.5391, 0.7544, 0.2985], ["Mg", 0.0924, 0.0938, 0.2299], ["Hf", 0.7645, 0.4113, 0.8964], ["Mg", 0.7433, 0.4942, 0.1639], ["O", 0.0765, 0.6072, 0.029], ["Hf", 0.9886, 0.4091, 0.5571], ["Hf", 0.168, 0.8435, 0.3045], ["O", 0.2711, 0.2881, 0.4891], ["O", 0.0333, 0.2502, 0.6438], ["O", 0.3933, 0.4052, 0.3242], ["O", 0.3822, 0.1271, 0.6262], ["Hf", 0.2309, 0.2295, 0.6572], ["O", 0.691, 0.9501, 0.3391], ["O", 0.497, 0.088, 0.4017], ["Mg", 0.338, 0.0859, 0.1543], ["Hf", 0.225, 0.5841, 0.1333], ["O", 0.3102, 0.9189, 0.3995], ["O", 0.5022, 0.7903, 0.5654], ["O", 0.6717, 0.0597, 0.0722], ["Hf", 0.2161, 0.3506, 0.3215], ["Hf", 0.5902, 0.078, 0.237], ["O", 0.5063, 0.8021, 0.953], ["Hf", 0.4648, 0.7474, 0.1289], ["O", 0.144, 0.5148, 0.2847], ["O", 0.0616, 0.7427, 0.1998], ["Hf", 0.8327, 0.9728, 0.026], ["O", 0.431, 0.3459, 0.9737], ["O", 0.6935, 0.2034, 0.3184], ["O", 0.9882, 0.6704, 0.7584], ["O", 0.5591, 0.1093, 0.8161], ["Mg", 0.4052, 0.7658, 0.4117], ["Hf", 0.5217, 0.4242, 0.4556], ["O", 0.4341, 0.6145, 0.8043], ["O", 0.3102, 0.7197, 0.2498], ["O", 0.1406, 0.2069, 0.0707], ["Mg", 0.0126, 0.6259, 0.3335], ["O", 0.191, 0.4648, 0.8778], ["Mg", 0.2921, 0.513, 0.7145], ["Hf", 0.9532, 0.2027, 0.8024], ["O", 0.2449, 0.7022, 0.7029], ["O", 0.8264, 0.5688, 0.9572], ["O", 0.8694, 0.3673, 0.1833], ["O", 0.6911, 0.6931, 0.7479], ["O", 0.7135, 0.9266, 0.8922], ["Hf", 0.0019, 0.0224, 0.5538], ["O", 0.658, 0.7099, 0.101], ["Hf", 0.0952, 0.6832, 0.6051], ["Hf", 0.5449, 0.6399, 0.6549], ["O", 0.1565, 0.1867, 0.8317], ["Hf", 0.863, 0.2671, 0.3301], ["O", 0.2442, 0.1598, 0.292], ["Hf", 0.7194, 0.7719, 0.2679], ["O", 0.6159, 0.4244, 0.7867], ["O", 0.4661, 0.9528, 0.1416], ["O", 0.9436, 0.5877, 0.5083], ["O", 0.6164, 0.4618, 0.2955], ["Mg", 0.9159, 0.677, 0.0849], ["O", 0.8698, 0.4494, 0.7109], ["O", 0.6537, 0.5302, 0.5501], ["Mg", 0.8676, 0.9965, 0.3161], ["O", 0.9238, 0.1307, 0.2075], ["O", 0.9414, 0.3438, 0.9255], ["O", 0.8448, 0.879, 0.1807], ["O", 0.1547, 0.8873, 0.8755], ["Mg", 0.5076, 0.2654, 0.7422], ["O", 0.2844, 0.7391, 0.0225], ["O", 0.2694, 0.3964, 0.1311], ["Hf", 0.3267, 0.0925, 0.4483], ["O", 0.4046, 0.9261, 0.8027], ["O", 0.4724, 0.2067, 0.1761], ["Hf", 0.4799, 0.3878, 0.1542], ["O", 0.6422, 0.4187, 0.0378], ["O", 0.1393, 0.4927, 0.6144], ["O", 0.1715, 0.0717, 0.5649], ["Mg", 0.6869, 0.7441, 0.9194], ["O", 0.4311, 0.5657, 0.0913], ["Mg", 0.6538, 0.8687, 0.5031], ["Mg", 0.4908, 0.9988, 0.6741], ["O", 0.0131, 0.852, 0.6099]]}, "structure_after_r2scan": {"lattice_angstrom": [[11.078, 0.19, 0.105], [0.19, 11.0, 0.116], [0.105, 0.116, 11.008]], "sites_fractional": [["Hf", 0.5299, 0.9807, 0.9522], ["O", 0.3343, 0.1036, 0.9714], ["O", 0.5867, 0.2849, 0.5523], ["Mg", 0.8385, 0.6344, 0.6643], ["O", 0.9581, 0.0953, 0.9618], ["Mg", 0.9581, 0.2592, 0.0747], ["O", 0.7512, 0.7345, 0.4508], ["O", 0.0439, 0.971, 0.366], ["Mg", 0.9925, 0.8531, 0.792], ["O", 0.1395, 0.722, 0.4327], ["O", 0.4163, 0.5264, 0.5643], ["O", 0.9184, 0.0336, 0.7311], ["O", 0.0384, 0.3175, 0.3856], ["Mg", 0.7174, 0.3707, 0.6323], ["O", 0.6531, 0.0036, 0.6109], ["Hf", 0.3312, 0.7763, 0.8454], ["Mg", 0.6584, 0.1313, 0.4838], ["Mg", 0.5049, 0.508, 0.926], ["Mg", 0.7294, 0.0573, 0.7571], ["O", 0.8228, 0.3789, 0.471], ["Mg", 0.7807, 0.5568, 0.4232], ["O", 0.7727, 0.2401, 0.7776], ["O", 0.3409, 0.3248, 0.7556], ["Mg", 0.1126, 0.8018, 0.0291], ["O", 0.8597, 0.109, 0.4617], ["Hf", 0.164, 0.0551, 0.959], ["O", 0.9388, 0.8295, 0.968], ["Hf", 0.2615, 0.316, 0.9511], ["O", 0.1707, 0.965, 0.13], ["Mg", 0.0239, 0.5364, 0.8823], ["O", 0.8458, 0.6199, 0.2553], ["O", 0.539, 0.7586, 0.3043], ["Mg", 0.0916, 0.0983, 0.2296], ["Hf", 0.7687, 0.4307, 0.8835], ["Mg", 0.7404, 0.5084, 0.1548], ["O", 0.0818, 0.6107, 0.0284], ["Hf", 0.9902, 0.4071, 0.5494], ["Hf", 0.1713, 0.8435, 0.3032], ["O", 0.264, 0.285, 0.4859], ["O", 0.0267, 0.2482, 0.6397], ["O", 0.3936, 0.3993, 0.3227], ["O", 0.3703, 0.1165, 0.6222], ["Hf", 0.2302, 0.2282, 0.657], ["O", 0.6925, 0.9501, 0.344], ["O", 0.4942, 0.0823, 0.402], ["Mg", 0.3394, 0.0872, 0.1487], ["Hf", 0.2291, 0.5849, 0.133], ["O", 0.3092, 0.9124, 0.3994], ["O", 0.5005, 0.7778, 0.5695], ["O", 0.673, 0.0556, 0.0739], ["Hf", 0.2173, 0.3465, 0.3169], ["Hf", 0.5892, 0.0788, 0.239], ["O", 0.5154, 0.7902, 0.9556], ["Hf", 0.4691, 0.7443, 0.1341], ["O", 0.1471, 0.5153, 0.2852], ["O", 0.0669, 0.7442, 0.2], ["Hf", 0.8356, 0.9731, 0.0272], ["O", 0.4389, 0.3487, 0.9653], ["O", 0.6903, 0.202, 0.3118], ["O", 0.9842, 0.6705, 0.7562], ["O", 0.5621, 0.1105, 0.8241], ["Mg", 0.4034, 0.7564, 0.4202], ["Hf", 0.5203, 0.4222, 0.4533], ["O", 0.4264, 0.6134, 0.8055], ["O", 0.3139, 0.7156, 0.2504], ["O", 0.1346, 0.2124, 0.0724], ["Mg", 0.0159, 0.6297, 0.3353], ["O", 0.1907, 0.4612, 0.877], ["Mg", 0.2918, 0.5081, 0.7168], ["Hf", 0.9487, 0.2044, 0.8005], ["O", 0.2387, 0.7048, 0.7058], ["O", 0.8286, 0.5804, 0.96], ["O", 0.8636, 0.3722, 0.1798], ["O", 0.6899, 0.6819, 0.7502], ["O", 0.7159, 0.9213, 0.8966], ["Hf", 0.9992, 0.0236, 0.5526], ["O", 0.6622, 0.7021, 0.1114], ["Hf", 0.097, 0.679, 0.6053], ["Hf", 0.546, 0.626, 0.6589], ["O", 0.1476, 0.1914, 0.83], ["Hf", 0.8572, 0.2694, 0.326], ["O", 0.2448, 0.1555, 0.2891], ["Hf", 0.7198, 0.7725, 0.2749], ["O", 0.6106, 0.4359, 0.7822], ["O", 0.466, 0.9501, 0.1349], ["O", 0.9456, 0.5883, 0.5054], ["O", 0.6125, 0.4583, 0.2856], ["Mg", 0.9228, 0.6819, 0.0898], ["O", 0.861, 0.4549, 0.7039], ["O", 0.6491, 0.5259, 0.5401], ["Mg", 0.868, 0.9958, 0.3168], ["O", 0.9213, 0.1312, 0.2071], ["O", 0.9352, 0.349, 0.9198], ["O", 0.8453, 0.8767, 0.1823], ["O", 0.1585, 0.8934, 0.8729], ["Mg", 0.5102, 0.2815, 0.802], ["O", 0.2869, 0.7405, 0.0201], ["O", 0.2743, 0.3953, 0.1272], ["Hf", 0.3219, 0.0846, 0.448], ["O", 0.4143, 0.926, 0.8095], ["O", 0.4713, 0.2051, 0.1706], ["Hf", 0.4867, 0.3869, 0.1554], ["O", 0.645, 0.4287, 0.0292], ["O", 0.1376, 0.4864, 0.6167], ["O", 0.1653, 0.0712, 0.5636], ["Mg", 0.6983, 0.7353, 0.9217], ["O", 0.4321, 0.5645, 0.0925], ["Mg", 0.6441, 0.8653, 0.5089], ["Mg", 0.4937, 0.0173, 0.686], ["O", 0.0104, 0.8512, 0.6068]]}, "run_times": ["r²SCAN and HSE06 on the channel's crystal in our DFT code (4 atoms): 11 s on 16 vCPUs (Intel Xeon).", "melt, quench and vibrations of the glass with PET-MAD, 6 runs (110 atoms): 1,648 to 2,528 s each on 4 vCPUs (AMD EPYC).", "r²SCAN relaxation of the glass in our DFT code, 6 runs (110 atoms): 123 to 495 s each on 16 vCPUs (AMD EPYC, Intel Xeon).", "levels of the glass in our DFT code, once with HSE06 and twice with dielectric-dependent PBE0, 6 runs (110 atoms): 381 to 506 s each on 16 vCPUs (AMD EPYC).", "melt and quench of the insulator on the channel with PET-MAD, 10 runs (292 atoms): 868 to 1,559 s each on 16 vCPUs (AMD EPYC, Intel Xeon).", "r²SCAN relaxation of the stack in our DFT code, 10 runs (382 atoms): 396 to 1,047 s each on 16 vCPUs (AMD EPYC, Intel Xeon)."]}